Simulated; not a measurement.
{"material": "amorphous SiO₂/largely crystalline HfO₂ with an oxide layer of 75% Yb and 25% Ta", "family": "dipole layers between amorphous silica and largely crystalline hafnia", "design": {"dopant": "Yb", "codopant": "Ta", "share": 25}, "added_cations_1e14_per_cm2": {"Ta": 1.81, "Yb": 5.44}, "method": "Learned potentials made this structure. NEP89 quenched the two films, and PET-MAD relaxed them, and then, with every mass set to 25 u, melted the middle of the stack at 5000 K, held it at 3200 K for 4.5 ps, cooled it to 1400 K in 9 ps and then to 100 K, and relaxed it. r²SCAN in VASP at 420 eV (PAW, Γ point, dipole correction) then relaxed it for up to 12 steps, towards 0.12 eV/Å. Atoms tagged 0 stayed where the potentials put them, and those tagged 2 moved as one body. A threshold shift is the vacuum step of a blank, which is the same stack with a layer of HfO₂, less this stack's. The learned potential is poor for open 4f shells, so it melted Lu in place of Yb, and only the DFT relaxation tells the two apart. There Yb is trivalent, with its 4f electrons held in the core, so their levels are left out of the gap. Our DFT code has no PAW file of Eu, Gd or Yb with 4f in the core, so VASP calculated these cells. The undoped ones are our DFT code's.", "check_against_measurements": "This method missed its check: for six elements, differences between mean shifts were 0.32 V off, where 0.25 was allowed and predicting no change gives 0.44. That supports a large change's direction, and not its size. The other quantities are unchecked. No measured shift was compared for Yb.", "limits": "There is no silicon channel, gate metal or fixed charge, and the layer was put at the interface by hand. The potentials have no explicit long-range electrostatics. PET-MAD's energies favour large dipoles more than r²SCAN's do, so it probably exaggerates differences between layers. The slab's free faces can set its gap. The melt's height is fixed by an assumed volume for each oxide, which the added thickness mostly repeats.", "note": "This is one small glass. Its step scatters from glass to glass by 0.6 to 1.2 V, depending on the layer, so only the mean of many is a prediction. A state's shares are of its weight inside VASP's PAW spheres, and another division would give other shares.", "zero_of_the_shifts": "The blank only adds HfO₂ to HfO₂, which should shift nothing, yet its vacuum step lies 0.26 ± 0.05 V from that of the stack with no layer, for an unknown cause. So the zero of these shifts is unsure by about that much, and those from the blank were mostly more negative than the measured ones.", "threshold_shift_of_all_cells_V": {"mean": 0.003, "standard_error": 0.075, "cells": 128, "mean_from_the_stack_with_no_layer": 0.268}, "r2SCAN": {"vacuum_step_hafnia_less_silica_eV": -2.198, "slab_gap_eV": 3.794, "highest_filled_state_shares": {"O": 0.92, "Si": 0.01, "Hf": 0.0, "Yb": 0.07, "Ta": 0.0}, "lowest_empty_state_shares": {"O": 0.15, "Si": 0.0, "Hf": 0.78, "Yb": 0.01, "Ta": 0.06}, "threshold_shift_V": 1.232, "largest_force_left_eV_per_angstrom": 0.131, "dopants": {"Ta": {"effective_coordination_number": 4.61, "oxygen_bond_angstrom": 1.926, "share_of_its_oxygens_on_Si": 0.22, "share_of_its_oxygens_on_Hf": 0.56}, "Yb": {"effective_coordination_number": 4.85, "oxygen_bond_angstrom": 2.157, "share_of_its_oxygens_on_Si": 0.44, "share_of_its_oxygens_on_Hf": 0.52}}, "Si_O_Si_bridges": 42, "oxygens_on_one_Si": 12, "O_O_bonds": 0}, "HSE06_on_that_structure": {"slab_gap_eV": 5.026}, "structure_from_the_learned_potentials": {"cell_angstrom": [10.5, 10.5, 29.0], "elements": "O Si Si Si O O O Si O O O O O O O Si O O Si Si O O Si O O Si O O Si O Si O Si O Si O O O Si O O O O O Si Si O O O Si O O O O Si O O Si O O O O O Si O Si O Si Si Si O O O O Hf O O O Hf Hf O Hf O Hf Hf O O Hf O O O O Hf O O O O Hf Hf O O O Hf O O Hf O O O O Hf O Hf Hf O O Hf Hf Hf O O O O O O O O O Hf O O Hf Hf Hf Hf O O O O Hf O O O O Yb Yb O Yb O O O O O O Yb O O O O O Yb O O Yb Ta Ta", "tags": "0001010110010101001110110111000101111000000100001001010101111010110001011212121111122222121211121222222211212221121212112122121111212212112221111111111111111111111111", "positions_angstrom": [[7.743, 0.365, 5.486], [9.655, 6.299, 8.105], [7.18, 1.645, 6.362], [8.922, 6.372, 11.202], [1.966, 5.513, 5.689], [2.877, 3.933, 9.646], [10.245, 7.582, 7.32], [2.168, 9.244, 10.229], [1.288, 10.489, 10.791], [6.762, 8.245, 5.292], [7.498, 1.3, 7.94], [9.434, 1.076, 10.089], [8.402, 5.485, 7.455], [7.134, 2.282, 10.952], [0.429, 5.288, 8.027], [8.313, 1.592, 13.67], [3.124, 0.401, 6.713], [3.268, 7.054, 7.451], [1.041, 4.864, 14.878], [3.628, 5.044, 10.587], [8.388, 4.898, 11.459], [9.973, 4.476, 5.735], [6.769, 7.526, 13.078], [3.334, 9.698, 13.837], [5.882, 6.712, 7.28], [1.43, 6.877, 11.7], [7.712, 7.371, 11.735], [7.263, 10.237, 10.062], [1.796, 0.036, 7.583], [5.55, 1.588, 6.162], [4.544, 6.226, 8.038], [3.528, 9.227, 11.138], [3.195, 3.532, 8.129], [9.232, 6.681, 9.616], [0.637, 2.64, 12.821], [9.603, 2.594, 13.475], [1.243, 3.975, 13.481], [1.057, 1.199, 8.477], [6.973, 10.341, 8.488], [4.412, 6.795, 5.153], [4.245, 4.676, 7.655], [9.366, 8.758, 5.301], [4.045, 2.17, 8.238], [4.748, 4.47, 11.554], [7.913, 9.271, 5.881], [8.308, 4.665, 6.058], [7.144, 5.593, 5.254], [2.264, 9.379, 8.628], [1.352, 1.335, 13.549], [2.872, 6.86, 5.873], [5.365, 10.351, 8.13], [4.397, 6.222, 9.658], [7.734, 9.245, 7.53], [4.838, 3.852, 15.676], [6.051, 6.814, 5.668], [0.764, 2.455, 11.211], [7.751, 3.126, 6.032], [8.003, 0.966, 10.865], [8.55, 0.944, 15.164], [2.385, 7.602, 12.829], [1.376, 7.869, 10.426], [1.903, 3.441, 7.117], [10.363, 6.6, 12.02], [0.908, 4.65, 6.594], [2.304, 5.591, 11.335], [3.682, 8.596, 12.648], [0.64, 10.018, 6.612], [0.274, 8.526, 6.121], [4.538, 0.976, 7.28], [0.532, 1.234, 10.084], [1.712, 7.989, 5.483], [8.283, 0.534, 12.457], [8.753, 4.014, 19.946], [2.181, 5.8, 22.026], [9.918, 2.3, 19.801], [10.154, 2.305, 21.819], [8.742, 0.533, 20.078], [2.182, 9.301, 22.029], [4.542, 2.288, 19.586], [4.689, 5.764, 19.665], [3.516, 0.411, 19.615], [9.957, 5.775, 19.703], [10.104, 5.597, 14.854], [3.647, 9.299, 23.426], [6.312, 0.556, 22.324], [7.427, 2.308, 22.027], [4.899, 5.806, 21.842], [6.312, 7.554, 22.325], [8.837, 7.607, 19.768], [4.942, 0.553, 23.799], [6.746, 6.035, 13.843], [7.758, 4.056, 23.843], [10.002, 9.347, 19.672], [6.074, 7.579, 20.074], [0.761, 4.059, 20.131], [7.424, 9.306, 22.03], [4.897, 7.92, 15.674], [3.647, 2.299, 23.426], [8.904, 2.304, 23.407], [10.196, 7.555, 23.774], [7.756, 0.557, 23.842], [10.153, 5.804, 21.819], [3.646, 5.8, 23.424], [4.899, 9.305, 21.843], [0.801, 5.966, 18.228], [6.158, 2.525, 15.798], [2.499, 7.549, 23.843], [8.616, 9.557, 17.994], [2.499, 4.05, 23.842], [4.943, 7.551, 23.8], [1.068, 0.55, 22.307], [0.984, 9.22, 18.228], [2.079, 7.497, 18.619], [1.067, 4.049, 22.304], [0.632, 2.28, 18.206], [2.499, 0.549, 23.847], [7.359, 4.068, 18.488], [8.904, 5.803, 23.407], [1.944, 0.667, 18.136], [5.79, 0.495, 15.946], [10.198, 4.051, 23.775], [0.79, 7.577, 20.216], [10.195, 0.554, 23.775], [4.943, 4.053, 23.801], [6.012, 9.375, 18.074], [4.9, 2.306, 21.844], [6.017, 0.53, 20.145], [0.959, 3.796, 16.142], [4.67, 9.208, 19.762], [3.618, 8.804, 17.986], [2.182, 2.298, 22.029], [7.439, 7.487, 18.334], [1.067, 7.551, 22.305], [8.903, 9.304, 23.407], [7.365, 0.552, 18.624], [7.426, 5.805, 22.028], [6.053, 4.045, 20.102], [7.942, 7.577, 16.416], [7.757, 7.554, 23.841], [6.312, 4.055, 22.325], [10.152, 9.304, 21.819], [3.563, 4.074, 19.794], [0.778, 0.749, 16.247], [8.57, 2.175, 18.127], [6.668, 3.962, 12.051], [4.211, 5.858, 15.882], [7.696, 3.776, 16.333], [8.175, 5.74, 15.426], [3.493, 7.472, 20.086], [5.183, 7.971, 12.778], [6.044, 2.297, 18.062], [3.401, 5.942, 17.918], [6.974, 2.543, 13.862], [8.574, 5.698, 18.114], [9.92, 2.367, 16.345], [3.027, 10.462, 16.282], [0.372, 9.196, 14.611], [0.806, 0.566, 20.077], [7.522, 8.604, 14.009], [6.072, 5.793, 18.093], [8.843, 9.245, 15.401], [2.332, 5.779, 15.152], [3.223, 2.266, 18.012], [1.995, 4.09, 18.197], [1.71, 10.417, 14.718], [4.71, 9.519, 16.486]]}, "structure_after_r2SCAN": {"cell_angstrom": [10.5, 10.5, 29.0], "elements": "O Si Si Si O O O Si O O O O O O O Si O O Si Si O O Si O O Si O O Si O Si O Si O Si O O O Si O O O O O Si Si O O O Si O O O O Si O O Si O O O O O Si O Si O Si Si Si O O O O Hf O O O Hf Hf O Hf O Hf Hf O O Hf O O O O Hf O O O O Hf Hf O O O Hf O O Hf O O O O Hf O Hf Hf O O Hf Hf Hf O O O O O O O O O Hf O O Hf Hf Hf Hf O O O O Hf O O O O Yb Yb O Yb O O O O O O Yb O O O O O Yb O O Yb Ta Ta", "tags": "0001010110010101001110110111000101111000000100001001010101111010110001011212121111122222121211121222222211212221121212112122121111212212112221111111111111111111111111", "positions_angstrom": [[7.743, 0.365, 5.486], [9.655, 6.299, 8.105], [7.18, 1.645, 6.362], [9.011, 6.28, 11.19], [1.966, 5.513, 5.689], [2.875, 3.946, 9.65], [10.245, 7.582, 7.32], [2.164, 9.207, 10.213], [1.181, 10.376, 10.76], [6.762, 8.245, 5.292], [7.498, 1.3, 7.94], [9.42, 1.033, 9.952], [8.402, 5.485, 7.455], [7.18, 2.23, 10.887], [0.429, 5.288, 8.027], [8.475, 1.488, 13.541], [3.124, 0.401, 6.713], [3.268, 7.054, 7.451], [1.278, 4.699, 14.677], [3.665, 5.032, 10.586], [8.579, 4.776, 11.497], [9.973, 4.476, 5.735], [6.777, 7.391, 12.974], [3.67, 9.506, 13.908], [5.882, 6.712, 7.28], [1.478, 6.86, 11.688], [7.741, 7.21, 11.666], [7.25, 10.18, 10.057], [1.796, 0.036, 7.583], [5.55, 1.588, 6.162], [4.544, 6.226, 8.038], [3.526, 9.273, 11.134], [3.195, 3.532, 8.129], [9.271, 6.64, 9.626], [0.848, 2.481, 12.719], [9.87, 2.379, 13.529], [1.483, 3.824, 13.288], [1.057, 1.199, 8.477], [6.973, 10.341, 8.488], [4.412, 6.795, 5.153], [4.245, 4.676, 7.655], [9.366, 8.758, 5.301], [4.045, 2.17, 8.238], [4.795, 4.425, 11.524], [7.913, 9.271, 5.881], [8.308, 4.665, 6.058], [7.144, 5.593, 5.254], [2.264, 9.379, 8.628], [1.638, 1.165, 13.334], [2.872, 6.86, 5.873], [5.365, 10.351, 8.13], [4.405, 6.219, 9.661], [7.734, 9.245, 7.53], [4.993, 3.591, 15.362], [6.051, 6.814, 5.668], [0.779, 2.368, 11.119], [7.751, 3.126, 6.032], [8.038, 0.913, 10.781], [8.569, 0.809, 15.033], [2.383, 7.685, 12.799], [1.466, 7.778, 10.366], [1.903, 3.441, 7.117], [10.416, 6.604, 12.022], [0.908, 4.65, 6.594], [2.403, 5.592, 11.428], [3.782, 8.514, 12.562], [0.64, 10.018, 6.612], [0.274, 8.526, 6.121], [4.538, 0.976, 7.28], [0.508, 1.158, 10.026], [1.712, 7.989, 5.483], [8.456, 0.456, 12.327], [8.958, 3.796, 19.58], [2.367, 5.554, 21.616], [10.078, 2.066, 19.43], [10.34, 2.059, 21.409], [8.931, 0.271, 19.694], [2.368, 9.055, 21.619], [4.732, 2.04, 19.223], [4.871, 5.527, 19.28], [3.703, 0.148, 19.237], [10.149, 5.555, 19.313], [10.302, 5.35, 14.683], [3.833, 9.053, 23.016], [6.498, 0.31, 21.914], [7.613, 2.062, 21.617], [5.085, 5.56, 21.432], [6.498, 7.308, 21.914], [9.028, 7.384, 19.361], [5.128, 0.307, 23.389], [6.757, 5.89, 13.737], [7.944, 3.81, 23.433], [10.189, 9.1, 19.277], [6.262, 7.343, 19.675], [0.951, 3.833, 19.765], [7.61, 9.06, 21.619], [5.123, 7.647, 15.341], [3.833, 2.053, 23.016], [9.09, 2.058, 22.997], [10.382, 7.309, 23.364], [7.942, 0.311, 23.432], [10.339, 5.558, 21.409], [3.832, 5.554, 23.014], [5.085, 9.059, 21.433], [0.997, 5.739, 17.866], [6.306, 2.284, 15.535], [2.685, 7.303, 23.432], [8.815, 9.34, 17.604], [2.685, 3.804, 23.432], [5.129, 7.305, 23.389], [1.253, 0.304, 21.897], [1.196, 8.993, 17.885], [2.283, 7.258, 18.237], [1.253, 3.803, 21.894], [0.801, 2.082, 17.876], [2.685, 0.303, 23.437], [7.556, 3.835, 18.153], [9.09, 5.557, 22.996], [2.098, 0.474, 17.846], [5.848, 0.312, 15.562], [10.384, 3.805, 23.365], [0.977, 7.336, 19.826], [10.381, 0.308, 23.365], [5.129, 3.807, 23.39], [6.198, 9.181, 17.648], [5.086, 2.06, 21.433], [6.206, 0.285, 19.76], [1.234, 3.579, 15.883], [4.867, 8.966, 19.329], [3.848, 8.494, 17.581], [2.368, 2.052, 21.618], [7.603, 7.254, 17.963], [1.253, 7.305, 21.894], [9.089, 9.058, 22.997], [7.552, 0.311, 18.253], [7.612, 5.559, 21.617], [6.255, 3.815, 19.733], [8.162, 7.339, 16.084], [7.943, 7.308, 23.431], [6.498, 3.809, 21.915], [10.338, 9.058, 21.409], [3.787, 3.832, 19.453], [0.836, 0.561, 15.955], [8.729, 1.958, 17.818], [6.742, 3.93, 11.956], [4.477, 5.612, 15.548], [7.879, 3.545, 16.051], [8.353, 5.484, 15.171], [3.683, 7.238, 19.706], [5.213, 7.766, 12.559], [6.221, 2.064, 17.718], [3.601, 5.679, 17.59], [7.18, 2.484, 13.65], [8.746, 5.467, 17.756], [10.072, 2.254, 16.04], [3.06, 10.246, 16.096], [0.413, 9.046, 14.335], [0.98, 0.333, 19.713], [7.464, 8.552, 13.847], [6.258, 5.554, 17.7], [8.92, 9.101, 15.168], [2.539, 5.659, 14.922], [3.397, 2.033, 17.699], [2.198, 3.86, 17.89], [1.798, 10.215, 14.516], [4.786, 9.296, 16.002]]}, "run_times": ["melt and quench of 2 cells with the learned potential PET-MAD, 64 runs (166 atoms): 2,061 to 5,567 s each on 4 vCPUs (AMD EPYC, Intel Xeon).", "r²SCAN relaxation in VASP, 128 runs (166 atoms): 935 to 7,889 s each on 16 vCPUs (AMD EPYC, Intel Xeon).", "HSE06 single point in VASP, 4 runs (166 atoms): 1,552 to 1,945 s each on 16 vCPUs (AMD EPYC)."]}